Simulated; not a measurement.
{"conductor": "Ti (hcp)", "boundary": "Σ13 (31-40)[0001] symmetric tilt boundary", "disorientation_deg": 27.8, "series": ["The resistance of grain boundaries in Ti (hcp): symmetric tilt about [0001]", "The resistance of grain boundaries in Ti (hcp): twins by 180° about the boundary's normal", "The resistance of the Σ13 (31-40)[0001] symmetric tilt boundary in hcp conductors"], "method": "Landauer transmission at zero bias between two semi-infinite perfect crystals, from plane-wave PAW DFT in our DFT code, in r²SCAN, PBEsol and LDA, all on one structure. The junction's potential comes from a slab of 142 atoms, with about 15 Å or more of each crystal, k-points that span 38 Å or more, a Gaussian smearing of 0.1 eV and no search for lower electronic states. Each crystal's potential comes from a bulk run of its own. The plane waves fade out smoothly around 360 eV in r²SCAN, 330 eV in PBEsol and 360 eV in LDA. The conductance per area, G, is averaged over the electrons' energies at 300 K, with the atoms at rest, and is summed over 347 inequivalent k-points in r²SCAN, which the program refined. With G₁ and G₂ the perfect crystals' ballistic conductances, the specific resistance is 1/G − (1/G₁ + 1/G₂)/2, a formula that takes the arriving electrons' directions to be randomised. G is both spins' sum, as if they mixed freely in the crystals. 1 fΩ m² is 10⁻¹⁵ Ω m². In r²SCAN, PBEsol and LDA we left out the program's second self-consistent run, at 300 K and on refined k-points.", "structure_found_by": "The clean boundary is flat, ordered and at 0 K. 11,446 trials on interatomic potentials, ranked by the learned potential PET-MAD, proposed its forms. r²SCAN relaxed the best in a periodic bicrystal, whose boundaries are about 13 Å apart, and this is the lowest that ended soundly, or the simplest that ties with it. It was then set between two perfect crystals at r²SCAN's lattice, which were held at the offset of that bicrystal's grains, and r²SCAN relaxed the 20 Å between them again, in a slab with about 7 Å or more of each.", "tests": "On 15 ordered grain boundaries in 11 conductors, 25 Å of each crystal in the slab changed the resistance by at most 0.5%. Relaxing a region about 10 Å thicker around each of those boundaries changed its resistance by at most 2%. As a second code, SIESTA with TBtrans repeated 200 of our smaller ordered boundaries in PBEsol, on the same structures and by the same formula. Of those, 95 had a guest, and 183 were drawn at random. It gave no result on 2 more. Our DFT code's whole resistance differed from SIESTA's by a median 1.3%, and by at most 20%.", "lab_check": "This method missed its lab check. As a share of what measured polycrystals show for each boundary crossed, which is itself uncertain by up to twofold, the median resistance of clean coincidence boundaries was about 90% in Al, 20% in Cu and 20% in Ni. Against less certain measurements it was about 50% in Au and 80% in Mo. Aluminium's coherent twin resisted 9 times as much as in its one measurement, in each of two programs. Earlier studies by this method missed too, as real boundaries in bulk metals resisted more than the calculated ones.", "doubts": ["Some of these results are doubtful; see the notes after them."], "results": {"r²SCAN": {"specific_resistance_fOhm_m2": 3.08, "conductance_per_fOhm_m2": 0.2111, "perfect_crystal's_ballistic_conductance_per_fOhm_m2": 0.602, "percent_of_channels_reflected": 64.9, "specific_resistance_by_spin_fOhm_m2": {"up": 6.14, "down": 6.16}, "largest_moment_inside_each_crystal_muB": [-0.09, 0.11], "program's_estimate_of_the_k_sum's_error_in_the_conductance_percent": 0.8}, "PBEsol": {"specific_resistance_fOhm_m2": 2.28, "conductance_per_fOhm_m2": 0.2585, "perfect_crystal's_ballistic_conductance_per_fOhm_m2": 0.628, "percent_of_channels_reflected": 58.9, "specific_resistance_by_spin_fOhm_m2": {"up": 4.56, "down": 4.56}, "program's_estimate_of_the_k_sum's_error_in_the_conductance_percent": 0.8}, "LDA": {"specific_resistance_fOhm_m2": 2.13, "conductance_per_fOhm_m2": 0.2701, "perfect_crystal's_ballistic_conductance_per_fOhm_m2": 0.634, "percent_of_channels_reflected": 57.4, "specific_resistance_by_spin_fOhm_m2": {"up": 4.25, "down": 4.25}, "program's_estimate_of_the_k_sum's_error_in_the_conductance_percent": 0.9}}, "range_across_methods_as_percent_of_their_mean": 38.2, "resistivity_that_one_such_boundary_across_a_line_every_10_nm_would_add_uOhm_cm": {"r²SCAN": 30.8, "PBEsol": 22.8, "LDA": 21.3}, "copper_calculated_likewise": {"boundary": "Σ5 (210)[001] symmetric tilt boundary", "specific_resistance_fOhm_m2": {"r²SCAN": 0.142, "PBEsol": 0.14, "LAK": 0.146}, "this_boundary's_over_that": {"r²SCAN": 22, "PBEsol": 16}}, "the_boundary": {"about": "In r²SCAN, for the clean boundary in the periodic bicrystal. A bond joins atoms within 3.52 Å. An atom is disturbed if its neighbours lie, as a root mean square, over a tenth of the shortest bond from their places in either grain.", "lattice_constants_A": [2.936, 2.936, 4.638], "energy_J_m2": 0.522, "excess_volume_A3_per_A2": 0.05, "repeat's_area_A2": 49.1, "the_boundary's_plane_is": "a glide plane", "disturbed_atoms_per_nm2": 40.7, "net_bonds_missing_per_nm2": 0.0, "shortest_distances_A": {"bicrystal": {"Ti–Ti": 2.59}, "bulk": {"Ti–Ti": 2.87}}}, "its_electrons": {"method": "r²SCAN", "percent_reflected_at_0.15_eV_below_the_Fermi_level_at_it_and_0.15_eV_above": [59, 66, 66], "least_and_most_moment_muB": {"Ti": [-0.62, 0.63]}}, "structure": {"repeat_in_the_plane_A": [[4.6383, 0.0, 0.0], [0.0, 10.5849, 0.0]], "lower_crystal": {"fills_the_heights_below_A": 3.55, "vectors_A": [[4.6383, 0.0, 0.0], [0.0, 10.5849, 0.0], [0.0, -2.8498, 0.7051]], "atoms_A": [["Ti", 1.16, 8.549, 6.136], ["Ti", 3.479, 10.178, 6.606]]}, "atoms_between_A": [["Ti", 3.479, 0.406, 3.797], ["Ti", 1.16, 6.513, 4.037], ["Ti", 3.479, 8.147, 4.49], ["Ti", 1.16, 3.667, 4.698], ["Ti", 3.479, 5.274, 5.241], ["Ti", 1.16, 0.814, 5.446], ["Ti", 3.479, 2.463, 5.89], ["Ti", 1.16, 8.556, 6.111], ["Ti", 3.479, 10.163, 6.646], ["Ti", 1.16, 5.691, 6.89], ["Ti", 3.479, 7.343, 7.29], ["Ti", 1.16, 2.88, 7.48], ["Ti", 3.479, 4.454, 8.158], ["Ti", 1.16, 0.007, 8.274], ["Ti", 3.479, 1.665, 8.653], ["Ti", 1.16, 7.75, 8.873], ["Ti", 3.479, 9.315, 9.532], ["Ti", 1.16, 4.903, 9.816], ["Ti", 3.479, 6.552, 10.08], ["Ti", 1.16, 2.101, 10.15], ["Ti", 1.16, 9.912, 11.177], ["Ti", 3.479, 3.599, 11.239], ["Ti", 3.479, 0.852, 11.368], ["Ti", 1.16, 7.18, 11.553], ["Ti", 3.479, 8.722, 12.667], ["Ti", 1.16, 2.048, 12.737], ["Ti", 1.16, 4.668, 12.828], ["Ti", 3.479, 5.999, 12.842], ["Ti", 3.479, 0.707, 14.051], ["Ti", 1.16, 9.96, 14.065], ["Ti", 1.16, 7.341, 14.156], ["Ti", 3.479, 3.43, 14.226], ["Ti", 1.16, 1.887, 15.341], ["Ti", 3.479, 6.144, 15.525], ["Ti", 3.479, 8.892, 15.654], ["Ti", 1.16, 4.62, 15.716], ["Ti", 1.16, 7.394, 16.743], ["Ti", 3.479, 1.26, 16.813], ["Ti", 1.16, 10.195, 17.077], ["Ti", 3.479, 4.023, 17.361], ["Ti", 1.16, 2.458, 18.02], ["Ti", 3.479, 6.957, 18.24], ["Ti", 1.16, 5.299, 18.619], ["Ti", 3.479, 9.746, 18.735], ["Ti", 1.16, 8.172, 19.413], ["Ti", 3.479, 2.05, 19.603], ["Ti", 1.16, 0.399, 20.003], ["Ti", 3.479, 4.87, 20.247], ["Ti", 1.16, 3.263, 20.782], ["Ti", 3.479, 7.755, 21.003], ["Ti", 1.16, 6.107, 21.447], ["Ti", 3.479, -0.018, 21.653], ["Ti", 1.16, 8.959, 22.195], ["Ti", 3.479, 2.854, 22.403], ["Ti", 1.16, 1.221, 22.856], ["Ti", 3.479, 5.698, 23.096]], "upper_crystal": {"fills_the_heights_above_A": 23.343, "vectors_A": [[-4.6383, 0.0, 0.0], [0.0, -10.5849, 0.0], [0.0, 2.8498, 0.7051]], "atoms_A": [["Ti", 3.479, 2.036, 19.582], ["Ti", 1.16, 0.407, 20.052]]}}, "notes_on_the_results": {"doubts": ["Few or none of the search's random starts led straight to this form, so a lower one may well exist.", "In PBEsol and LDA: the program warned of lost moment.", "In PBEsol: the program warned of uncompensated moments."]}, "run_times": ["r²SCAN relaxation between two leads, in our DFT code (96 atoms): 32 s on one H100.", "r²SCAN transmission in our DFT code (142 atoms): 221 s on one H100.", "PBEsol transmission in our DFT code (142 atoms): 214 s on one H100.", "LDA transmission in our DFT code (142 atoms): 201 s on one H100."]}